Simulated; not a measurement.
{"formula": "Hf6ZnIn5", "space_group": "Cmmm", "property": "orbital make-up of the electronic states", "method": {"name": "r²SCAN, with Löwdin's projections of the states", "program": "our DFT code", "known_error": "In our tests on 61 crystals, our DFT code and VASP agreed within 0.05 eV on a centre and 1 point on a share nine times in ten, but another choice of orbitals often changes a share by 10 to 60% of itself, and typically moves a centre by 0.1 eV, or by 0.3 for an early metal's d and 0.7 for a metal's p."}, "notes": ["Our DFT code projects the states on free atoms' orbitals, made orthogonal by Löwdin's method, and our own script averages over energy, so counts and shares are approximate.", "A shell's centre is the mean energy of the middle 80% of its filled states, over all its element's atoms, and its marks are the means around their 10% and 90% points. Its count includes its share of the bonds, so a formally empty shell has one too.", "In our tests against measurement (in arXiv:1505.05245 and arXiv:2007.11150), r²SCAN put the d states of Zn and Cd 1.6 to 3.2 eV too high.", "Energies are from the Fermi level, and states are counted down to −17 eV. A shell may have gaps between its marks, so its centre is a mean and needn't be a level. Weight in a distant band can pull a mark far out, and the centre too.", "Densities of states are of both spins, and are converged to about 5%, except beside narrow peaks and in dips. Those at the Fermi level are averaged over about 0.1 eV, so beside a steep edge they take in its tail.", "The rest of the states lies in shells that aren't named, such as most elements' outer s, or in no orbital, as between the atoms. Most metals' empty p shells aren't projected on, so their neighbours' counts and shares take in part of that weight.", "These states are calculated without spin–orbit coupling, which would split Hf 5d and In 5p."], "structure": {"cell": {"a": 4.348, "b": 13.064, "c": 8.776}, "sites": [["Hf", "4k", 0, 0, 0.2425], ["Hf", "8n", 0, 0.3347, 0.2437], ["Zn", "2b", 0.5, 0, 0], ["In", "2c", 0.5, 0, 0.5], ["In", "4i", 0, 0.1623, 0], ["In", "4j", 0, 0.1667, 0.5]], "relaxed_in": "r²SCAN", "starting_structure": "a guess, made by putting other elements into a known structure and scaling its cell"}, "values": {"filled_shells": {"Hf 5d": {"electrons_per_atom": 3.2, "centre_eV": -1.76, "lower_mark_eV": -5.2, "upper_mark_eV": -0.3}, "Zn 3d": {"electrons_per_atom": 9.9, "centre_eV": -7.2, "lower_mark_eV": -7.3, "upper_mark_eV": -7.1}, "In 5s": {"electrons_per_atom": 1.0, "centre_eV": -6.37, "lower_mark_eV": -8.8, "upper_mark_eV": -3.0}, "In 5p": {"electrons_per_atom": 2.4, "centre_eV": -3.1, "lower_mark_eV": -7.0, "upper_mark_eV": -0.8}}, "states_at_the_fermi_level_per_eV_per_atom": 0.6, "mean_states_per_eV_per_atom_in_ranges_from_the_fermi_level": {"−1.5 to 0 eV": 0.71, "−0.3 to 0 eV": 0.68, "0 to 0.3 eV": 0.53, "0 to 1.5 eV": 0.46}, "shares_at_the_fermi_level_percent": {"Hf 5d": 78, "In 5p": 14, "In 5s": 1, "the rest": 7}, "states_at_the_fermi_level_per_eV_per_atom_of_its_element": {"Hf 5d": 0.95, "Zn 3d": 0.018, "In 5s": 0.009, "In 5p": 0.2}}, "ground_state": {"method": "r²SCAN", "program": "our DFT code", "energy_above_hull_meV_per_atom": 23, "magnetic_order": "none"}, "notes_on_the_results": {"notes": ["Within 1.5 eV of the Fermi level the density of states, per eV and atom and averaged over about 0.1 eV, is highest (0.97) at −0.65 eV. It stays above half of that from −1.18 to +0.23 eV. Within 1.5 eV of the Fermi level it is lowest (0.42) at +0.80 eV."]}, "run_times": {"this_property": ["Our DFT code, r²SCAN single point with density of states (12 atoms, 324 k-points, 2,048-point k-mesh for the density of states): 1.9 min on 16 vCPUs (Intel Xeon)."]}}